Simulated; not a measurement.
{"formula": "AgPbAsO4", "space_group": "P-1", "property": "electric field gradients and quadrupole couplings", "method": {"name": "r²SCAN", "program": "dft", "known_error": "In our tests on 74 crystals, 83 quadrupole couplings of various elements lay typically 10% from the measured ones, and within 25% four times in five, though small ones can be far off."}, "notes": ["The gradients are for atoms at rest. Vzz is the tensor's principal value of largest size. A coupling is the size of eQVzz/h, for the isotope's tabulated quadrupole moment Q (Stone, IAEA, INDC(NDS)-0833, 2021). A site's number counts its element's sites in the structure's order.", "Spin–orbit coupling is left out, which can move the gradients at and beside Pb. In our tests it moved some heavy elements' by next to nothing, and Bi's in Bi₂Se₃ by over half.", "We haven't compared a gradient at Pb with measurement, so the known error doesn't cover it.", "The remaining notes are on the crystal's structure and ground state.", "r²SCAN puts Cu's and Ag's filled d levels too high, so such a compound's gap is typically 0.8 to 1.5 eV too narrow, and can close.", "With spin–orbit coupling a gap in r²SCAN is usually too narrow, so it needn't be nearer the real one than the gap without."], "values": {"sites": {"Ag": {"Vzz_1e21_V_per_m2": -16.2, "asymmetry": 0.56}, "Pb": {"Vzz_1e21_V_per_m2": -19.1, "asymmetry": 0.58}, "As": {"Vzz_1e21_V_per_m2": -1.03, "asymmetry": 0.67, "Vzz_axis": "at 55° to its shortest bond (to O)", "isotope": "75As", "quadrupole_coupling_size_MHz": 7.74, "highest_NQR_line_MHz": 4.15}, "O1": {"Vzz_1e21_V_per_m2": 12.6, "asymmetry": 0.56, "isotope": "17O", "quadrupole_coupling_size_MHz": 7.77, "highest_NQR_line_MHz": 2.21}, "O2": {"Vzz_1e21_V_per_m2": 11.6, "asymmetry": 0.64, "isotope": "17O", "quadrupole_coupling_size_MHz": 7.21, "highest_NQR_line_MHz": 2.03}, "O3": {"Vzz_1e21_V_per_m2": 12.8, "asymmetry": 0.49, "isotope": "17O", "quadrupole_coupling_size_MHz": 7.92, "highest_NQR_line_MHz": 2.28}, "O4": {"Vzz_1e21_V_per_m2": 11.6, "asymmetry": 0.45, "isotope": "17O", "quadrupole_coupling_size_MHz": 7.17, "highest_NQR_line_MHz": 2.08}}}, "structure": {"cell": {"a": 4.852, "b": 5.839, "c": 7.992, "alpha": 92.18, "beta": 106.69, "gamma": 95.38}, "sites": [["Ag", "2i", 0.1699, 0.3021, 0.4948], ["Pb", "2i", 0.0922, 0.7646, 0.1734], ["As", "2i", 0.4123, 0.7304, 0.8113], ["O", "2i", 0.2165, 0.602, 0.9341], ["O", "2i", 0.211, 0.9082, 0.6746], ["O", "2i", 0.2822, 0.1145, 0.062], ["O", "2i", 0.4937, 0.4797, 0.309]], "relaxed_in": "r²SCAN", "starting_structure": "a calculated one from the Open Quantum Materials Database"}, "ground_state": {"method": "r²SCAN", "program": "dft", "energy_above_hull_meV_per_atom": 0, "magnetic_order": "none"}, "notes_on_the_results": {"notes": ["By Löwdin's projections, As's p orbital along the axis of Vzz holds 0.67 electrons, and the two across it 0.68 each on average. These counts move charge from anions to cations, so they compare only between sites with like neighbours, and to about 0.03 electron. In our tests an imbalance of under 0.2 electron followed the gradient poorly."]}, "run_times": {"this_property": ["r²SCAN single point with electric field gradients (14 atoms, 192 k-points): 13 s on 16 vCPUs (Intel Xeon).", "r²SCAN single point (14 atoms, 192 k-points): 8 s on 16 vCPUs (AMD EPYC).", "Together these used 5.6 vCPU-minutes."]}}